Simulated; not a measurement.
{"formula": "Ti3Bi", "space_group": "Cmcm", "property": "Bader charges", "method": {"name": "r²SCAN, with Bader's analysis of the density", "program": "our DFT code", "known_error": "In our tests on over 100 crystals, our DFT code's and VASP's mean charges of an element differed by 0.01 e in the median, and by about 0.3 e at most, in perchlorates, where our DFT code's match a calculation with all the electrons."}, "notes": ["A Bader charge is not an oxidation state: in a salt it's usually smaller, and in an alloy it also counts how the atoms share the space.", "Our own script averages the atoms' charges, and gives any maximum of the density on a bond between two like atoms of a non-metal or metalloid to those atoms.", "Electrons between the atoms, as in an electride, count as an atom's unless the density has a maximum there.", "The values leave out spin–orbit coupling.", "The remaining notes are on the crystal's structure and ground state.", "A non-collinear magnetic order, of which none was calculated, may be lower.", "r²SCAN can give a metal moments that are too large, or that the real one lacks, and can choose the wrong order."], "values": {"mean_charges_e": {"Ti": 0.51, "Bi": -1.54}, "mean_basin_volumes_Å3": {"Ti": 14.9, "Bi": 30.5}}, "structure": {"cell": {"a": 6.219, "b": 10.07, "c": 4.807}, "sites": [["Ti", "4c", 0, 0.1387, 0.25], ["Ti", "8g", 0.2445, 0.9113, 0.25], ["Bi", "4c", 0, 0.6635, 0.25]], "relaxed_in": "r²SCAN", "starting_structure": "a calculated one from the Materials Project"}, "ground_state": {"method": "r²SCAN", "program": "our DFT code", "energy_above_hull_meV_per_atom": 37, "magnetic_order": "antiferromagnetic"}, "notes_on_the_results": {"notes": ["The remaining notes are on the crystal's structure and ground state.", "The crystal's relaxation began in space group P6_3/mmc with 8 atoms in the primitive cell, and didn't keep that symmetry.", "The crystal lies 37 meV per atom above another structure of this formula, one from our own calculations in space group C2/m."]}, "run_times": {"this_property": ["Our DFT code, r²SCAN single point with Bader charges (16 atoms, 500 k-points, spin-polarised): 2.1 min on 16 vCPUs (AMD EPYC)."]}}